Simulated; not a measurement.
{"formula": "Li2EuGeS4", "space_group": "I-42m", "property": "orbital make-up of the electronic states", "method": {"name": "r²SCAN, with Löwdin's projections of the states", "program": "our DFT code", "known_error": "In our tests on 61 crystals, our DFT code and VASP agreed within 0.05 eV on a centre and 1 point on a share nine times in ten, but another choice of orbitals often changes a share by 10 to 60% of itself, and typically moves a centre by 0.1 eV, or by 0.3 for an early metal's d and 0.7 for a metal's p."}, "notes": ["Our DFT code projects the states on free atoms' orbitals, made orthogonal by Löwdin's method, and our own script averages over energy, so counts and shares are approximate.", "A shell's centre is the mean energy of the middle 80% of its filled states, over all its element's atoms, and its marks are the means around their 10% and 90% points. Its count includes its share of the bonds, so a formally empty shell has one too.", "Energies are from the valence-band top, and states are counted down to −12 eV, or −17 for Eu 5d, Ge 4s, Ge 4p and S 3p. A shell may have gaps between its marks, so its centre is a mean and needn't be a level. Weight in a distant band can pull a mark far out, and the centre too.", "The shares of the highest filled and the lowest empty state are means over any states that are degenerate with them. Those within 0.3 eV can differ, since a flatter band nearby can outweigh that state.", "The rest of the states lies in shells that aren't named, such as most elements' outer s, or in no orbital, as between the atoms. Most metals' empty p shells aren't projected on, so their neighbours' counts and shares take in part of that weight.", "The d shell of Eu is wide enough to take in part of the neighbours' states, so its weight in the filled states can be too high.", "These states are calculated without spin–orbit coupling, which would split Eu 4f.", "The remaining notes are on the crystal's structure and ground state.", "r²SCAN can make the volume of a compound of divalent Eu 5% too small.", "r²SCAN puts europium's filled 4f states too high, so the real gap may be much wider than r²SCAN's.", "r²SCAN can choose the wrong magnetic order, or give one to a crystal that really has none."], "caution": "The crystal's structure or ground state is in some doubt; see the notes after the results.", "values": {"filled_shells": {"Eu 5d": {"electrons_per_atom": 1.3, "centre_eV": null, "lower_mark_eV": null, "upper_mark_eV": -3.0}, "Eu 4f": {"electrons_per_atom": 7.0, "centre_eV": -0.06, "lower_mark_eV": -0.1, "upper_mark_eV": 0.0}, "Ge 4s": {"electrons_per_atom": 1.2, "centre_eV": -11.68, "lower_mark_eV": -15.7, "upper_mark_eV": -8.4}, "Ge 4p": {"electrons_per_atom": 2.2, "centre_eV": null, "lower_mark_eV": null, "upper_mark_eV": -4.7}, "S 3p": {"electrons_per_atom": 4.8, "centre_eV": -4.08, "lower_mark_eV": -6.5, "upper_mark_eV": -2.8}}, "shares_within_0.3_eV_of_the_valence_band_top_percent": {"Eu 4f": 98, "S 3p": 1}, "shares_within_0.3_eV_of_the_conduction_band_bottom_percent": {"Ge 4s": 30, "S 3p": 29, "Eu 5d": 25, "Eu 4f": 8, "the rest": 8}, "shares_of_the_highest_filled_state_percent": {"Eu 4f": 97, "S 3p": 1, "Eu 5d": 1, "the rest": 1}, "shares_of_the_lowest_empty_state_percent": {"Ge 4s": 29, "Eu 5d": 27, "S 3p": 24, "Eu 4f": 13, "the rest": 7}}, "structure": {"cell": {"a": 6.539, "c": 7.691}, "sites": [["Li", "4d", 0, 0.5, 0.25], ["Eu", "2a", 0, 0, 0], ["Ge", "2b", 0, 0, 0.5], ["S", "8i", 0.1973, 0.1973, 0.336]], "relaxed_in": "r²SCAN", "starting_structure": "a measured one from the Crystallography Open Database"}, "ground_state": {"method": "r²SCAN", "program": "our DFT code", "energy_above_hull_meV_per_atom": 0, "magnetic_order": "antiferromagnetic", "kind_of_order_is_decided_in_this_method": false}, "notes_on_the_results": {"notes": ["Part of Eu 5d lies far down, among the s bands, which pull its lower mark down to −14.4 eV, and can pull its centre too, which comes out at −6.00 eV, so neither is given as a value.", "Part of Ge 4p lies far down, among the s bands, which pull its lower mark down to −14.1 eV, and can pull its centre too, which comes out at −8.12 eV, so neither is given as a value.", "The remaining notes are on the crystal's structure and ground state.", "The magnetic order is undecided, since the lowest states are too close to rank with confidence."]}, "run_times": {"this_property": ["Our DFT code, r²SCAN single point with density of states (16 atoms, 100 k-points, 648-point k-mesh for the density of states, spin-polarised): 34 s on 16 vCPUs (AMD EPYC)."]}}